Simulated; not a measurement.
{"formula": "Ta2MnPt9", "space_group": "P4/mmm", "property": "magnetic ground state among collinear orders", "method": {"name": "r²SCAN", "program": "dft", "known_error": "On metals of V to Ni other than oxides and halides in our tests, it told rightly whether a magnet has a net moment or is an antiferromagnet in 82 of 96, made strong magnets' net moments 14% too large on average, and gave moments to 13 of 22 that have no magnetic order. Its competing phases and elements may have used any of our builds. Put on one zero, their energies agreed within 0.13 meV per atom in nine of ten, but about one magnetic run in fifty ended in another state."}, "notes": ["The moments are spins alone, and a site's is that within a sphere whose radius is about 0.4 of its atom's shortest bond.", "The values with spin–orbit coupling rest on a further run, with no atom moved and the spins started along c. All the others leave it out.", "Plain r²SCAN's moments in the antiferromagnetic metals that we tested were about right where the measured ones are large, but 1 to 2 μB too high where those are about 2 μB or less. Plain r²SCAN also gives moments, small or large, to many metals that have no magnetic order."], "caution": "Some of these results are doubtful; see the notes after them.", "structure": {"cell": {"a": 3.964, "c": 11.829}, "sites": [["Ta", "2g", 0, 0, 0.3254], ["Mn", "1a", 0, 0, 0], ["Pt", "1c", 0.5, 0.5, 0], ["Pt", "2e", 0, 0.5, 0.5], ["Pt", "2h", 0.5, 0.5, 0.3357], ["Pt", "4i", 0, 0.5, 0.1704]], "relaxed_in": "r²SCAN", "starting_structure": "a calculated one from the Alexandria database"}, "values": {"magnetic_order": "antiferromagnetic", "kind_of_order_is_decided_in_this_method": true, "net_moment_μB_per_formula_unit": 0.0, "site_moments_μB": {"Mn": [4.29, -4.29]}, "with_spin_orbit": {"sizes_of_spin_moments_μB": {"Mn": 4.28}}, "without_it_on_the_same_k_points": {"sizes_of_spin_moments_μB": {"Mn": 4.29}}, "list_of_orders": [{"order": "the ground state's order (spins opposed in half of the Mn–Mn pairs at 3.96 Å and all at 11.83 Å)", "energy_meV_per_magnetic_atom": -30}, {"order": "spins opposed in half of the Mn–Mn pairs at 3.96 Å and none at 11.83 Å", "energy_meV_per_magnetic_atom": -30}, {"order": "parallel spins", "energy_meV_per_magnetic_atom": 0}, {"order": "spins opposed in none of the Mn–Mn pairs at 3.96 Å and all at 11.83 Å", "energy_meV_per_magnetic_atom": 0.2}, {"order": "spins opposed in all of the Mn–Mn pairs at 3.96 Å and none at 11.83 Å", "energy_meV_per_magnetic_atom": 26}]}, "ground_state": {"method": "r²SCAN", "program": "dft", "energy_above_hull_meV_per_atom": 26}, "notes_on_the_results": {"notes": ["By their coarse meshes of k-points, the list's energies can be several meV off.", "Spins are opposed in half of the Mn–Mn pairs at 3.96 Å and in all at 5.61 Å. The spins form alternating (101) layers, 3.8 Å apart.", "This is the lowest state found from six collinear starts. The list's distances and energies, per Mn, are from rougher runs with fewer k-points, on the structure relaxed from parallel spins. With the full k-points, and relaxed only where that promised a gain, this state lies 30 meV per Mn below parallel spins. Relaxing this order promised next to no gain, so its structure is the one to which the parallel start relaxed. The list leaves out further states, from +27 up."]}}